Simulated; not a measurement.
{"material": "amorphous Sc₀.₉La₀.₁O₀.₉₁N₀.₃₉ on GaN", "family": "amorphous insulators on GaN and silicon carbide", "design": {"channel": "GaN", "host": "Sc", "guest": "La", "share": 0.1, "nitrogen": 0.3}, "what": "one cell of amorphous Sc₀.₉La₀.₁O₀.₉₁N₀.₃₉", "formula": "La5Sc41N18O42", "method": "Quenched from the melt with the learned potential PET-MAD, which also gave the vibrations, and relaxed with its cell in r²SCAN (our DFT code). The gap with vibrations is from one snapshot, so its difference from the gap at rest is noisy. A gap is at Γ. It passes over one filled level for every 20 anions, and up to as many empty ones that are spread over fewer than ten atoms. The optical permittivity is from r²SCAN in VASP.", "check_against_measurements": {"summary": "Barriers for holes were compared with 18 photoemission values from three groups, mostly of simple oxides on GaN. A change of insulator within one group's values was 0.63 eV off, against 1.03 eV for predicting no change, but among the metal oxides alone it was hardly better than predicting no change. Barriers for electrons failed the same check (1.6 eV off, no better than no change), and oxynitrides, the interface's own dipole and the other properties are unchecked.", "properties": {"barrier for holes": {"bar": "missed, with an error in a change of 0.63 eV, where 0.5 was allowed and predicting no change gives 1.03", "least_change_taken_as_resolved": "0.65 eV"}}, "failed": {"barrier for electrons": "an error in a change of 1.63 eV, against a bar of 0.50 and 1.60 for predicting no change"}}, "known_limit": "Against 12 measured cases on GaN and SiC, ten of this method's conduction edges were within about 0.8 eV, as often high as low. MgO's was about 3 eV too low, and that of an oxide of Al and Ti 1.5 eV too high. So a change in the barrier for electrons between insulators was no better than predicting none.", "caveats": ["By our own rule, a cell is partly crystallised if its cations' strongest Bragg peak is over half a perfect crystal's. Glassy ones have 0.15 to 0.4 of it, and some lie between.", "The hybrid's gaps of these glasses can miss those of real films by about 2 eV either way. Silica's is 9.9 eV against a measured 8.9 (Afanas'ev and Stesmans, 2000), and MgO's barriers on GaN are 2.3 eV for holes and 0.1 for electrons, against a measured 1.2 and 2.8 (Supardan and colleagues, 2019)."], "quench_ps": 14.1, "partly_crystallised": false, "gap_ev": {"r2scan": 2.756, "hse06": 3.563, "dielectric_dependent_pbe0": 3.905, "dielectric_dependent_pbe0_with_vibrations": 3.928}, "cations": {"La": {"anions_around": 7.0, "median_bond_angstrom": 2.535}, "Sc": {"anions_around": 5.366, "median_bond_angstrom": 2.11}}, "largest_force_left_ev_angstrom": 0.042, "structure_from_learned_potential": {"lattice_angstrom": [[11.322, 0.0, 0.0], [0.0, 11.322, 0.0], [0.0, 0.0, 11.322]], "sites_fractional": [["Sc", 0.968, 0.874, 0.5333], ["Sc", 0.3893, 0.7366, 0.7348], ["La", 0.0359, 0.6459, 0.0635], ["Sc", 0.5539, 0.5315, 0.7306], ["N", 0.6777, 0.6737, 0.3959], ["Sc", 0.2665, 0.1573, 0.9179], ["Sc", 0.333, 0.284, 0.6825], ["Sc", 0.472, 0.2321, 0.3336], ["N", 0.6774, 0.455, 0.1409], ["O", 0.7915, 0.4408, 0.4239], ["O", 0.6017, 0.9042, 0.3196], ["Sc", 0.7491, 0.1099, 0.3075], ["N", 0.5992, 0.1492, 0.2032], ["Sc", 0.9558, 0.3466, 0.3606], ["N", 0.0974, 0.0232, 0.2241], ["O", 0.7208, 0.5686, 0.6361], ["O", 0.9193, 0.2736, 0.0086], ["O", 0.2074, 0.9771, 0.8692], ["O", 0.7447, 0.935, 0.9099], ["Sc", 0.7154, 0.7793, 0.2569], ["Sc", 0.8322, 0.8553, 0.0466], ["Sc", 0.0725, 0.3352, 0.9268], ["N", 0.1552, 0.4749, 0.017], ["N", 0.9029, 0.9961, 0.4151], ["O", 0.1914, 0.6357, 0.4904], ["Sc", 0.3245, 0.0627, 0.4905], ["Sc", 0.2581, 0.8, 0.5073], ["Sc", 0.2303, 0.9131, 0.27], ["O", 0.4022, 0.9037, 0.5544], ["La", 0.347, 0.457, 0.4643], ["La", 0.5098, 0.3377, 0.0681], ["N", 0.3596, 0.0594, 0.3145], ["N", 0.6666, 0.7465, 0.0838], ["N", 0.1624, 0.9632, 0.4812], ["N", 0.0922, 0.2552, 0.2769], ["O", 0.2308, 0.5213, 0.2932], ["Sc", 0.6758, 0.7515, 0.6684], ["O", 0.3535, 0.2411, 0.4927], ["O", 0.6163, 0.4489, 0.8754], ["Sc", 0.1846, 0.3908, 0.1851], ["Sc", 0.3395, 0.9077, 0.9795], ["O", 0.8495, 0.7895, 0.6608], ["O", 0.3865, 0.5744, 0.7893], ["O", 0.6591, 0.6893, 0.8338], ["Sc", 0.2976, 0.5592, 0.9382], ["Sc", 0.0848, 0.6261, 0.3474], ["O", 0.0371, 0.9151, 0.7068], ["Sc", 0.9668, 0.9022, 0.2648], ["O", 0.1495, 0.2186, 0.0419], ["N", 0.214, 0.4192, 0.6331], ["Sc", 0.0572, 0.1049, 0.4026], ["O", 0.9551, 0.7276, 0.4351], ["O", 0.9647, 0.8234, 0.9281], ["O", 0.2431, 0.7352, 0.9586], ["O", 0.6702, 0.1779, 0.4636], ["Sc", 0.7162, 0.095, 0.6156], ["Sc", 0.6651, 0.5783, 0.0083], ["O", 0.0006, 0.2443, 0.5069], ["Sc", 0.154, 0.0519, 0.7137], ["O", 0.6351, 0.9177, 0.6096], ["N", 0.1435, 0.2195, 0.7812], ["Sc", 0.0534, 0.3339, 0.6489], ["Sc", 0.6847, 0.0823, 0.047], ["Sc", 0.6569, 0.5015, 0.3159], ["O", 0.3374, 0.0723, 0.0535], ["Sc", 0.535, 0.8046, 0.4561], ["Sc", 0.1375, 0.5827, 0.649], ["N", 0.5037, 0.3789, 0.6515], ["Sc", 0.8464, 0.4072, 0.1186], ["O", 0.8539, 0.0806, 0.7381], ["O", 0.3846, 0.7462, 0.3851], ["O", 0.547, 0.9743, 0.0349], ["Sc", 0.8335, 0.2322, 0.8313], ["O", 0.0651, 0.6321, 0.8112], ["Sc", 0.2508, 0.1535, 0.1922], ["La", 0.3534, 0.665, 0.1999], ["O", 0.2243, 0.7582, 0.6817], ["Sc", 0.4908, 0.991, 0.2038], ["N", 0.5369, 0.3988, 0.3901], ["Sc", 0.4775, 0.9826, 0.6993], ["O", 0.5753, 0.1198, 0.7149], ["N", 0.3532, 0.3049, 0.2079], ["O", 0.9808, 0.4919, 0.2401], ["Sc", 0.5764, 0.2812, 0.792], ["O", 0.8887, 0.7618, 0.1865], ["O", 0.5122, 0.6916, 0.6162], ["Sc", 0.8281, 0.6018, 0.4943], ["O", 0.4348, 0.5438, 0.0459], ["O", 0.3257, 0.0909, 0.6783], ["O", 0.4011, 0.2671, 0.8661], ["N", 0.8372, 0.0106, 0.1496], ["Sc", 0.1226, 0.8024, 0.8304], ["O", 0.855, 0.5454, 0.9967], ["N", 0.45, 0.8683, 0.8364], ["La", 0.8701, 0.5604, 0.7848], ["O", 0.7363, 0.2796, 0.6877], ["O", 0.3625, 0.8599, 0.1525], ["Sc", 0.6494, 0.3497, 0.532], ["O", 0.9765, 0.5181, 0.5967], ["O", 0.9483, 0.3697, 0.7955], ["N", 0.1417, 0.7546, 0.2418], ["Sc", 0.6, 0.8356, 0.9389], ["O", 0.6842, 0.2166, 0.9324], ["Sc", 0.9875, 0.16, 0.145], ["Sc", 0.8778, 0.9144, 0.7896], ["O", 0.8532, 0.2526, 0.2491]]}, "structure_after_r2scan": {"lattice_angstrom": [[11.239, -0.165, 0.07], [-0.165, 11.164, -0.211], [0.07, -0.211, 11.482]], "sites_fractional": [["Sc", 0.9685, 0.878, 0.5356], ["Sc", 0.3806, 0.7277, 0.7525], ["La", 0.033, 0.6421, 0.0559], ["Sc", 0.5512, 0.5292, 0.7283], ["N", 0.6727, 0.6838, 0.3957], ["Sc", 0.2667, 0.1591, 0.9189], ["Sc", 0.3302, 0.2924, 0.6851], ["Sc", 0.4687, 0.2391, 0.336], ["N", 0.6728, 0.4534, 0.1467], ["O", 0.7946, 0.4484, 0.4192], ["O", 0.6094, 0.9179, 0.3183], ["Sc", 0.7426, 0.1031, 0.3096], ["N", 0.5979, 0.1531, 0.2035], ["Sc", 0.9516, 0.3467, 0.3612], ["N", 0.0992, 0.0173, 0.2304], ["O", 0.7083, 0.5603, 0.6252], ["O", 0.9145, 0.2595, 0.0099], ["O", 0.2194, 0.9787, 0.8665], ["O", 0.7526, 0.9444, 0.9186], ["Sc", 0.7149, 0.7831, 0.2528], ["Sc", 0.8364, 0.8589, 0.0486], ["Sc", 0.0694, 0.3278, 0.9297], ["N", 0.1593, 0.4716, 0.0192], ["N", 0.904, 0.9955, 0.4195], ["O", 0.1818, 0.6415, 0.4905], ["Sc", 0.3262, 0.0692, 0.4905], ["Sc", 0.2621, 0.8034, 0.5142], ["Sc", 0.2337, 0.9067, 0.2706], ["O", 0.4065, 0.9171, 0.5433], ["La", 0.3435, 0.4648, 0.467], ["La", 0.504, 0.3228, 0.0704], ["N", 0.3582, 0.062, 0.3137], ["N", 0.6627, 0.7485, 0.0814], ["N", 0.1613, 0.9664, 0.4921], ["N", 0.0901, 0.2537, 0.2782], ["O", 0.2338, 0.5239, 0.295], ["Sc", 0.6658, 0.7481, 0.6573], ["O", 0.3447, 0.2496, 0.4926], ["O", 0.6337, 0.4552, 0.8636], ["Sc", 0.1798, 0.3891, 0.1866], ["Sc", 0.3549, 0.9145, 0.9775], ["O", 0.8448, 0.7839, 0.6481], ["O", 0.386, 0.5583, 0.7905], ["O", 0.6687, 0.6976, 0.8227], ["Sc", 0.307, 0.5493, 0.94], ["Sc", 0.084, 0.6245, 0.3414], ["O", 0.0379, 0.9103, 0.7121], ["Sc", 0.9708, 0.8899, 0.2733], ["O", 0.1464, 0.2148, 0.0444], ["N", 0.2075, 0.4255, 0.635], ["Sc", 0.0578, 0.1076, 0.4063], ["O", 0.9561, 0.7331, 0.4268], ["O", 0.9679, 0.8304, 0.9302], ["O", 0.2612, 0.7313, 0.9376], ["O", 0.6743, 0.1803, 0.4661], ["Sc", 0.7241, 0.0949, 0.6103], ["Sc", 0.6551, 0.5712, 0.0153], ["O", 0.9954, 0.2497, 0.5052], ["Sc", 0.1627, 0.0464, 0.7115], ["O", 0.6347, 0.9149, 0.5986], ["N", 0.1458, 0.2183, 0.7809], ["Sc", 0.0505, 0.3294, 0.6531], ["Sc", 0.6878, 0.0838, 0.0487], ["Sc", 0.657, 0.5041, 0.3216], ["O", 0.3459, 0.0849, 0.0512], ["Sc", 0.5384, 0.8172, 0.4517], ["Sc", 0.1253, 0.5871, 0.6477], ["N", 0.506, 0.3697, 0.6539], ["Sc", 0.8414, 0.4008, 0.1195], ["O", 0.8551, 0.0728, 0.7342], ["O", 0.3805, 0.7569, 0.3784], ["O", 0.545, 0.9721, 0.0347], ["Sc", 0.8293, 0.2246, 0.8332], ["O", 0.0521, 0.635, 0.8107], ["Sc", 0.249, 0.1507, 0.1926], ["La", 0.3581, 0.6612, 0.1986], ["O", 0.226, 0.7618, 0.684], ["Sc", 0.492, 0.9925, 0.2051], ["N", 0.5373, 0.4036, 0.4026], ["Sc", 0.4797, 0.9823, 0.6951], ["O", 0.5887, 0.1142, 0.7202], ["N", 0.3523, 0.3088, 0.2132], ["O", 0.9848, 0.4864, 0.2355], ["Sc", 0.5778, 0.2803, 0.7922], ["O", 0.8852, 0.7581, 0.1809], ["O", 0.4946, 0.6903, 0.6177], ["Sc", 0.8319, 0.61, 0.4994], ["O", 0.4498, 0.5436, 0.0418], ["O", 0.3343, 0.0989, 0.6767], ["O", 0.4021, 0.2749, 0.8702], ["N", 0.8341, 0.0088, 0.1578], ["Sc", 0.1238, 0.8046, 0.8336], ["O", 0.8534, 0.5355, 0.9992], ["N", 0.461, 0.87, 0.8312], ["La", 0.8519, 0.5466, 0.7851], ["O", 0.7435, 0.2813, 0.6901], ["O", 0.36, 0.8604, 0.147], ["Sc", 0.6556, 0.3559, 0.5358], ["O", 0.9639, 0.5197, 0.5978], ["O", 0.9489, 0.3638, 0.8017], ["N", 0.1366, 0.7495, 0.233], ["Sc", 0.6077, 0.835, 0.9336], ["O", 0.6775, 0.2178, 0.9365], ["Sc", 0.9827, 0.153, 0.1497], ["Sc", 0.876, 0.9061, 0.7887], ["O", 0.8504, 0.2504, 0.2494]]}, "run_times": ["r²SCAN and HSE06 on the channel's crystal in our DFT code (4 atoms): 11 s on 16 vCPUs (Intel Xeon).", "melt, quench and vibrations of the glass with PET-MAD, 6 runs (106 atoms): 1,883 to 1,983 s each on 4 vCPUs (AMD EPYC).", "r²SCAN relaxation of the glass in our DFT code, 6 runs (106 atoms): 200 to 492 s each on 16 vCPUs (AMD EPYC, Intel Xeon).", "levels of the glass in our DFT code, once with HSE06 and twice with dielectric-dependent PBE0, 6 runs (106 atoms): 253 to 581 s each on 16 vCPUs (AMD EPYC, Intel Xeon).", "melt and quench of the insulator on the channel with PET-MAD, 10 runs (291 atoms): 718 to 1,603 s each on 16 vCPUs (AMD EPYC, Intel Xeon).", "r²SCAN relaxation of the stack in our DFT code, 10 runs (381 atoms): 400 to 1,155 s each on 16 vCPUs (AMD EPYC, Intel Xeon)."]}